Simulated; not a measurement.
{"formula": "NaAuC2", "space_group": "P4/mmm", "property": "effective masses", "method": {"name": "r²SCAN without spin–orbit coupling or phonons, as the bare bands' conductivity masses, averaged over each edge's carriers at 300 K", "program": "The DFT code and BoltzTraP2 26.3.1", "known_error": "In our tests against HSE06 with spin–orbit coupling, r²SCAN's mean masses were 8% off for the electrons of 12 semiconductors and 13% off for the holes of nine, which were mostly too light."}, "notes": ["A carrier's mass is the harmonic mean over directions.", "The distance to the next band is the least at one k-point, among the states within 0.1 eV of the edge.", "Spin–orbit coupling on its heavy atoms can change the masses markedly.", "The remaining notes are on the crystal's structure and ground state.", "In an intermetallic compound, boride, carbide or silicide of a transition metal, the gap in r²SCAN can be too wide as well as too narrow.", "With spin–orbit coupling a gap in r²SCAN is usually too narrow, so it needn't be nearer the real one than the gap without."], "caution": "Some of these results are doubtful; see the notes after them.", "values": {"electron_mass_mₑ": 0.27, "electron_masses_by_direction_mₑ": {"in the ab plane": 0.37, "along c": 0.18}, "electron_density_of_states_mass_mₑ": 0.54, "effective_density_of_conduction_states_at_300_K_per_cm3": 1e+19, "conduction_bottom_at": "R", "distance_to_the_next_conduction_band_eV": 3.85, "hole_mass_mₑ": 0.84, "hole_masses_by_direction_mₑ": {"in the ab plane": 0.88, "along c": 0.78}, "hole_density_of_states_mass_mₑ": 1.4, "effective_density_of_valence_states_at_300_K_per_cm3": 3.9e+19, "valence_top_at": "M", "distance_to_the_next_valence_band_eV": 0.0}, "structure": {"cell": {"a": 3.729, "c": 5.201}, "sites": [["Na", "1a", 0, 0, 0], ["Au", "1d", 0.5, 0.5, 0.5], ["C", "2h", 0.5, 0.5, 0.119]], "relaxed_in": "r²SCAN", "starting_structure": "a calculated one from the Materials Project"}, "ground_state": {"method": "r²SCAN", "program": "dft", "energy_above_hull_meV_per_atom": 367, "magnetic_order": "none"}, "notes_on_the_results": {"notes": ["With spin–orbit coupling the valence top is at Z, so the holes' masses may differ from these."]}, "run_times": {"this_property": ["r²SCAN single point with band energies, 6 runs (4 atoms, 108 k-points): from 6 s (bands at 84 k-points) to 9 s (bands at 320 k-points) on 4 vCPUs (AMD EPYC), summing to 44 s.", "BoltzTraP2, band interpolation and Boltzmann transport (4 atoms, 3 bands, 710 irreducible k-points): 41 s on 4 vCPUs (AMD EPYC).", "Together these used 5.7 vCPU-minutes."]}}